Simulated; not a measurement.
{"formula": "Fr2NaVCl6", "space_group": "Fm-3m", "property": "magnetic ground state among collinear orders", "method": {"name": "r²SCAN+U+rVV10 (U = 1 eV on V)", "program": "dft", "known_error": "On oxides and halides with a U in our tests, it told rightly whether a magnet has a net moment or is an antiferromagnet in 158 of 184, missed measured ordered moments by 0.3 μB on average, and gave an order to 10 of 11 that really have none."}, "notes": ["The moments are spins alone, and a site's is that within a sphere whose radius is about 0.4 of its atom's shortest bond.", "The values with spin–orbit coupling rest on a further run, with no atom moved and the spins started along c. All the others leave it out.", "Nearly all the compounds of Fr from which the hull is built are copies of like elements' compounds, so a missing competing phase is likelier than usual.", "In our tests on five chlorides and bromides, the gap in r²SCAN with a U was up to 1.5 eV too narrow."], "caution": "Some of these results are doubtful; see the notes after them.", "structure": {"cell": {"a": 10.348}, "sites": [["Fr", "8c", 0.25, 0.25, 0.25], ["Na", "4a", 0, 0, 0], ["V", "4b", 0.5, 0.5, 0.5], ["Cl", "24e", 0.2677, 0, 0]], "relaxed_in": "r²SCAN+U+rVV10 (U = 1 eV on V)", "starting_structure": "a guess, made by putting other elements into another crystal's structure, with its cell estimated from like compounds, by learned potentials and a fit to DFT's volumes"}, "values": {"magnetic_order": "ferromagnetic", "kind_of_order_is_decided_in_this_method": false, "net_moment_μB_per_formula_unit": 2.0, "magnetisation_T": 0.084, "site_moments_μB": {"V": 1.76}, "with_spin_orbit": {"sizes_of_spin_moments_μB": {"V": 1.76}, "net_spin_moment_μB_per_formula_unit": 2.0}, "without_it_on_the_same_k_points": {"sizes_of_spin_moments_μB": {"V": 1.76}, "net_spin_moment_μB_per_formula_unit": 2.0}, "list_of_orders": [{"order": "spins opposed in half of the V–V pairs at 7.32 Å", "energy_meV_per_magnetic_atom": -0.2}, {"order": "spins opposed in 2/3 of the V–V pairs at 7.32 Å", "energy_meV_per_magnetic_atom": -0.1}, {"order": "parallel spins", "energy_meV_per_magnetic_atom": 0}, {"order": "no moments", "energy_meV_per_magnetic_atom": 2045}]}, "ground_state": {"method": "r²SCAN+U+rVV10", "program": "dft", "energy_above_hull_meV_per_atom": 0}, "notes_on_the_results": {"notes": ["By their coarse meshes of k-points, the list's energies can be several meV off.", "The magnetic order is undecided, since the lowest states are too close to rank with confidence. One of them has opposed spins and no net moment, and the values are for another. The spins lie 7.3 Å or more apart and hardly couple, so they would be paramagnetic at all but the lowest temperatures.", "No state is clearly lower than this one, of those found from four collinear starts. The list's distances and energies, per V, are from rougher runs with fewer k-points, on the structure relaxed from parallel spins. With the full k-points, and relaxed only where that promised a gain, the best other state lies 0.1 meV per V lower. That is so slight that parallel spins are shown by convention. The gap depends on the order: in r²SCAN+U+rVV10 and on the same k-points, another state, with opposed spins and no net moment, has a gap that is 0.08 eV wider. In the list, the state at +2045 is a metal.", "The electrons with a U may settle in several states, and this is the lowest that a search found in this cell. The orbitals with a U have less symmetry than the starting structure, and the atoms were free to follow. A run that starts from free atoms' orbitals, with high parallel spins, ends instead in a metal. Before DFT's relaxation, which may have begun from a structure that a learned potential had relaxed, that lies 48 meV per atom above the lowest state that a search of the orbitals finds."]}}